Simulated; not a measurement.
{"what": "Modifying a surface, as before an etch: added Cl, on bare Au(111)", "coverage": "3 Cl atoms in the cell, which is 3.4 per nm², or 1/4 for each (1×1) cell of the unreconstructed face", "series": "The coverage changes, through 1, 3, 4, 6, 9, 12 and 18 in the cell.", "method": "Plane-wave PAW DFT in our DFT code, with a smooth cutoff centred on 570 eV, a shifted 4×4 mesh, a dipole correction, and Gaussian smearing of 0.2 eV, extrapolated to zero. Slabs and gases were relaxed in r²SCAN+rVV10. RPBE and rev-vdW-DF2 are single points on the r²SCAN+rVV10 structures and lattice, and of those only rev-vdW-DF2 has dispersion. The cell keeps the untreated lattice, so a modified layer can be strained. Energies have no zero-point, thermal or spin–orbit terms, and none is a barrier. Each slab's energy had a search for lower electronic states, spin-polarised ones included. Each gas is the lowest of a few shapes, in each functional's own lowest spin, which needn't be the measured ground state.", "starting_surface": "Au₆₀, over 87.4 Å². The slab was cut from the bulk crystal, with 5 atomic layers. The lowest 2 are held at the bulk's places. It lacks any reconstruction that needs a larger cell or another number of atoms, which the real clean face can have.", "search": "Basin hopping with short anneals, on the learned potentials PET-MAD-XS and PET-MAD-S (1.6), which have no spin, tried 10,078 structures, with the added atoms on the surface, in its bonds and beneath it. The lowest structures with other added elements were also tried here, first on a learned potential. The surface's own atoms could move, but none was added or lost. A structure didn't count if a molecule had come off, if two like added atoms had bonded, if one lay among the held atoms, or if it stood over 6 Å above the starting top. DFT calculated 16 of them and relaxed 13, with PET-MAD-S choosing the optimiser's steps. DFT ranked them without spin, apart from the few that had a search for lower states. The lowest in this cell needn't be the real surface's form, nor one that it can reach.", "known_errors": "This kind's check against measurements passed for structures, and missed for energies and levels. In r²SCAN+rVV10, 25 bond lengths of adatoms on metals, Si and Ge were off by a mean 1.3% (0.03 Å), and the commonest site was right in all 30 layers, though for I on Ni(100) the lowest structure was a rebuilt one, and not the measured overlayer. It overbound H, O, Cl and I on metals by a mean 12% of the bond to the free atom (0.41 eV in 14 cases, against a mark of 8%), and by 28% in the four with a halogen. On those 14, rev-vdW-DF2 erred by 12% and RPBE by 5%. They take the lowest calculated coverage, which can be below the measured one. In r²SCAN+rVV10, eight changes of a work function, ionisation energy or electron affinity were off by a mean 38% (0.51 eV, against a mark of 25%), and 11 of 12 measured signs were right. The largest error was 87% (2.6 eV), for O on diamond, where the search found a rebuilt layer that the real surface needn't have. Against nine measured enthalpies of reactions among main-group gases, the bare electronic energies were off by a mean 2% (0.16 eV) in r²SCAN+rVV10, 8% in RPBE, 5% in rev-vdW-DF2 and 2% in HSE06. Against four of tungsten's fluorides, which also lack spin–orbit coupling, r²SCAN+rVV10 overbound by a mean 7% (0.9 eV). Removal energies haven't been checked against measurements, and aren't etch rates. They can jump by several eV between coverages, with how well the hole heals. Of about 1,600 whose remaining atoms another calculation also reached, a fifth were over 10% lower with the rest in its lowest known form. RPBE's removal energies can be far below the others'. In one test each on Si, TiN and HfO₂, relaxing the slabs in RPBE at its own volume raised them by 1, 5 and 19% (up to 0.65 eV), which closed under a fifth of that difference. A second search, twice as hard and from another seed, ended over 0.05 eV a cell above or below the first in 3 of 78 plain overlayers, and in 33 of 76 rebuilt layers. Those 33 differed by a median 3% of the mean reaction energy (0.04 eV), and four by over 10%. On the same structures and one k-point, VASP differed from our DFT code by a mean 0.7% in both 173 reaction energies (0.01 eV) and 100 removal energies (0.03 eV).", "lowest_structure_in_r²SCAN+rVV10": "The added atoms lie on the surface, and break none of its back bonds.", "reaction_energies_eV (negative is downhill)": [{"reaction": "1/2 Cl₂(g) → Cl(surface)", "mean_from_the_starting_surface": {"r²SCAN+rVV10": -1.3, "RPBE": -0.52, "rev-vdW-DF2": -1.03}, "methods_on_its_sign": "they agree", "mean_from_1_to_3_in_the_cell": {"r²SCAN+rVV10": -1.28, "RPBE": -0.51, "rev-vdW-DF2": -1.02}}, {"reaction": "Cl(g) → Cl(surface)", "mean_from_the_starting_surface": {"r²SCAN+rVV10": -2.61, "RPBE": -1.82, "rev-vdW-DF2": -2.44}, "methods_on_its_sign": "they agree"}, {"reaction": "HCl(g) → Cl(surface) + 1/2 H₂(g)", "mean_from_the_starting_surface": {"r²SCAN+rVV10": -0.34, "RPBE": 0.38, "rev-vdW-DF2": -0.17}, "methods_on_its_sign": "they disagree, though the two with dispersion agree"}], "taking_off_an_atom": {"about": "The energy to take one atom of the surface into the gas, alone or with ligands from within 5 Å. PET-MAD-S ranked up to 12 unlike atoms that have enough within that reach, mostly with only their own and the nearest others, and DFT relaxed what the easiest of those left behind. That had no further search, so each value is an upper bound on its reaction's energy in this cell. A lone atom was taken from a modified site. Bonds and moves are net changes, since a like atom can drop into the hole. Only these products were tried.", "from_this_surface": [{"leaves_as": "Au(g)", "its_unpaired_electrons_in_r²SCAN+rVV10": 1, "energy_eV": {"r²SCAN+rVV10": 4.02, "RPBE": 2.32, "rev-vdW-DF2": 3.49}, "methods_on_the_sign": "they agree", "bonds_cut": {"Au–Au": 8, "Au–Cl": 1}, "net_bonds_gained_by_the_rest": {"Au–Cl": -1}, "atoms_tried": 2, "largest_move_of_the_rest_Å": 1.44}, {"leaves_as": "AuCl(g)", "its_unpaired_electrons_in_r²SCAN+rVV10": 0, "energy_eV": {"r²SCAN+rVV10": 3.79, "RPBE": 1.66, "rev-vdW-DF2": 3.15}, "methods_on_the_sign": "they agree", "bonds_cut": {"Au–Au": 8, "Au–Cl": 2}, "net_bonds_gained_by_the_rest": {"Au–Cl": -1}, "its_ligands": "It had 1 of its 1 ligand already.", "atoms_tried": 3, "largest_move_of_the_rest_Å": 2.0}, {"leaves_as": "AuCl₃(g)", "its_unpaired_electrons_in_r²SCAN+rVV10": 0, "energy_eV": {"r²SCAN+rVV10": 4.95, "RPBE": 1.89, "rev-vdW-DF2": 4.01}, "methods_on_the_sign": "they agree", "bonds_cut": {"Au–Au": 8, "Au–Cl": 8}, "its_ligands": "It had 1 of its 3 ligands, and took 2 from other atoms.", "atoms_tried": 3, "largest_move_of_the_rest_Å": 0.15}], "from_the_starting_surface": [{"leaves_as": "Au(g)", "its_unpaired_electrons_in_r²SCAN+rVV10": 1, "energy_eV": {"r²SCAN+rVV10": 4.62, "RPBE": 3.02, "rev-vdW-DF2": 4.09}, "methods_on_the_sign": "they agree", "bonds_cut": {"Au–Au": 9}, "atoms_tried": 1, "largest_move_of_the_rest_Å": 0.1}]}, "the_modified_layer": {"about": "All in r²SCAN+rVV10, as means over each group. For the surface's own atoms, two numbers are the values before and after the modification. Bonds are judged by distance. A back bond joins two of the starting surface's atoms, other than H and terminal groups, and counts as broken once it's 25% longer or another atom has gone into it. ICOHP (more negative for a stronger covalent bond, and not a bond energy) and the bond order ICOBI come from our DFT code's own, still provisional projection, and compare only between bonds of the same elements. Bader's charges are left out where their basins are in doubt. Löwdin's depend on the projection, and show only trends.", "added_atoms": [{"atoms": "3 Cl, bonded to 3 Au, in an fcc hollow", "height_over_those_Å": 1.95, "Bader_charge_e": -0.41, "Löwdin_charge_e": -0.45, "Cl–Au": {"length_Å": 2.645, "range_Å": [2.62, 2.7], "ICOHP_eV": -0.94, "ICOBI": 0.16}}], "lowest_and_highest_added_atom_over_the_starting_top_Å": [1.92, 1.93], "mean_distance_to_the_nearest_like_added_atom_Å": {"Cl": 5.0}, "the_surface's_atoms": [{"atoms": "9 Au, bonded to 1 Cl of the added atoms", "rise_Å": -0.02, "Bader_charge_e": [-0.03, 0.1], "change_of_Löwdin_charge_e": 0.14, "back_bonds_an_atom": {"before": 9.0, "kept": 9.0}, "kept_back_bonds": {"to": "Au", "length_Å": [2.907, 2.912], "ICOHP_eV": [-0.68, -0.66], "ICOBI": [0.107, 0.102]}}], "broken_back_bonds_in_the_cell": 0}, "levels_eV": {"work_function_before_and_after": {"r²SCAN+rVV10": [5.27, 5.81], "RPBE": [4.99, 5.54], "rev-vdW-DF2": [5.44, 5.88]}, "its_change": {"r²SCAN+rVV10": 0.54, "RPBE": 0.54, "rev-vdW-DF2": 0.43}}, "other_structures": {"others_that_r²SCAN+rVV10_relaxed_to_within_0.01_to_0.2_eV_a_cell": 4, "some_with_other_sites_or_bonds (which needn't be the next lowest)": [{"r²SCAN+rVV10_energy_above_this_one_eV_a_cell": 0.08, "added_atoms": "2 Cl bonded to 2 Au; 1 Cl bonded to 3 Au, in an fcc hollow. Broken bonds of the surface's own: 0."}, {"r²SCAN+rVV10_energy_above_this_one_eV_a_cell": 0.12, "added_atoms": "3 Cl bonded to 3 Au. Broken bonds of the surface's own: 12. New ones: 12."}]}, "structure": {"about": "Relaxed in r²SCAN+rVV10, in Cartesian Å, and without its 36 deepest atoms.", "cell": [[10.044, 0.0, 0.0], [-5.022, 8.698, 0.0], [0.0, 0.0, 29.0]], "added": ["Cl 0.03 5.85 13.40", "Cl 5.03 5.71 13.39", "Cl 2.43 1.41 13.39"], "others": ["Au 4.09 7.35 11.50", "Au 4.31 1.42 11.50", "Au -0.92 4.21 11.49", "Au 9.17 1.43 11.44", "Au 6.70 2.85 11.44", "Au 1.67 8.70 11.44", "Au 4.15 4.22 11.43", "Au -3.45 8.60 11.43", "Au 1.58 2.94 11.43", "Au -3.26 5.74 11.43", "Au -0.87 7.32 11.43", "Au 1.76 5.80 11.43", "Au -1.69 8.67 9.11", "Au 3.33 5.77 9.11", "Au 3.33 2.87 9.11", "Au 5.84 7.22 9.11", "Au -1.69 5.77 9.11", "Au 0.82 4.32 9.11", "Au 0.83 1.42 9.07", "Au 5.84 4.33 9.07", "Au 0.82 7.22 9.06", "Au 3.34 8.65 9.06", "Au 5.82 1.42 9.06", "Au 8.37 2.89 9.06"]}, "run_times": ["r²SCAN+rVV10 relaxation of the starting surface in our DFT code, with other functionals' single points (60 atoms): 2,122 s on 16 vCPUs (Intel Xeon).", "r²SCAN+rVV10 relaxations of a gas in our DFT code, with other functionals' single points, 7 runs (1 to 4 atoms): 29 to 2,242 s each on 8 vCPUs (AMD EPYC, AMD EPYC 9755).", "relaxations with the treatment undone, on the learned potential PET-MAD-S (1.6): 22 s on 32 vCPUs (AMD EPYC 9755).", "r²SCAN+rVV10 relaxations of the surfaces that products leave behind, in our DFT code, with other functionals' single points, 2 runs (59 to 62 atoms): 1,053 to 7,746 s each on 32 vCPUs (AMD EPYC, Intel Xeon).", "basin hopping on the learned potentials PET-MAD-XS and PET-MAD-S (1.6), 2 runs (63 atoms): 721 to 1,223 s each on 16 vCPUs (AMD EPYC, Intel Xeon).", "r²SCAN+rVV10 relaxations of a coverage's candidates in our DFT code, with other functionals' single points (63 atoms): 14,207 s on 32 vCPUs (Intel Xeon).", "relaxations with a learned potential, and not DFT (63 atoms): 1 s on one shared H100."]}